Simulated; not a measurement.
{"formula": "TiMn2Pt3", "space_group": "Cmmm", "property": "electric field gradients and quadrupole couplings", "method": {"name": "r²SCAN", "program": "dft", "known_error": "These runs use the DFT code's usual PAW data, as the ground state did."}, "notes": ["The gradients are for atoms at rest. Vzz is the tensor's principal value of largest size. A coupling is the size of eQVzz/h, for the isotope's tabulated quadrupole moment Q (Stone, IAEA, INDC(NDS)-0833, 2021). A site's number counts its element's sites in the structure's order.", "Spin–orbit coupling is left out, which can move the gradients at and beside Pt. In our tests it moved some heavy elements' by next to nothing, and Bi's in Bi₂Se₃ by over half.", "The gradients are those of the magnetic state, whose order, uneven filling of the orbitals or slight distortion can give a site a gradient or an asymmetry that the structure's symmetry forbids. Where it makes a site's atoms differ, the largest is given. An NQR line leaves out the hyperfine field of that order, which would split it.", "The remaining notes are on the crystal's structure and ground state.", "A non-collinear magnetic order, of which none was calculated, may be lower.", "r²SCAN can give a metal moments that are too large, or that the real one lacks, and can choose the wrong order.", "r²SCAN's large moments on Mn made several metals' volumes over 5% too large in our tests."], "caution": "Some of these results are doubtful; see the notes after them.", "structure": {"cell": {"a": 4.01, "b": 12.055, "c": 7.424}, "sites": [["Ti", "4i", 0, 0.3346, 0], ["Mn", "2a", 0, 0, 0], ["Mn", "2d", 0, 0, 0.5], ["Mn", "4j", 0, 0.3356, 0.5], ["Pt", "4l", 0, 0.5, 0.2498], ["Pt", "8n", 0, 0.166, 0.2496]], "relaxed_in": "r²SCAN", "starting_structure": "a calculated one from the Alexandria database"}, "values": {"sites": {"Ti": {"Vzz_1e21_V_per_m2": 0.26, "asymmetry": 0.17, "isotope": "49Ti", "quadrupole_coupling_size_MHz": 1.54, "highest_NQR_line_MHz": 0.329}, "Mn1": {"Vzz_1e21_V_per_m2": -1.31, "asymmetry": 0.48, "isotope": "55Mn", "quadrupole_coupling_size_MHz": 10.4, "highest_NQR_line_MHz": 3.01}, "Mn2": {"Vzz_1e21_V_per_m2": -0.66, "asymmetry": 0.03, "isotope": "55Mn", "quadrupole_coupling_size_MHz": 5.25, "highest_NQR_line_MHz": 1.57}, "Mn3": {"Vzz_1e21_V_per_m2": -0.91, "asymmetry": 0.31, "isotope": "55Mn", "quadrupole_coupling_size_MHz": 7.29, "highest_NQR_line_MHz": 2.15}, "Pt1": {"Vzz_1e21_V_per_m2": 9.09, "asymmetry": 0.06, "Vzz_axis": "along c"}, "Pt2": {"Vzz_1e21_V_per_m2": 8.75, "asymmetry": 0.33, "Vzz_axis": "at 43° to its shortest bond (to Mn)"}}}, "ground_state": {"method": "r²SCAN", "program": "dft", "energy_above_hull_meV_per_atom": 20, "magnetic_order": "ferrimagnetic"}, "notes_on_the_results": {"notes": ["By Löwdin's projections in the DFT code, Pt1's d orbitals hold 9.06 electrons, and dxy + dx²−y² − (dxz + dyz)/2 − dz² is −0.04, with z along the axis of Vzz; Pt2's d orbitals hold 9.04 electrons, and dxy + dx²−y² − (dxz + dyz)/2 − dz² is −0.03, with z along the axis of Vzz. These counts move charge from anions to cations, so they compare only between sites with like neighbours, and to about 0.03 electron. A positive imbalance makes Vzz more positive, but uneven p orbitals, which aren't counted, often outweigh it.", "The gradient at Pt1 and Pt2 is what is left of large parts that cancel.", "At Ti, Mn1, Mn2 and Mn3, a coarser mesh of k-points may change the gradient by up to a quarter, or by 0.04 × 10²¹ V/m² where it is small.", "We haven't compared a gradient at Pt1 and Pt2 with measurement, so the known error doesn't cover it."]}, "run_times": {"this_property": ["r²SCAN single point with electric field gradients (12 atoms, 1,120 k-points, spin-polarised): 62 s on 16 vCPUs (Intel Xeon).", "r²SCAN single point with electric field gradients on a coarser k-mesh as a check (12 atoms, 480 k-points, spin-polarised): 82 s on 4 vCPUs (Intel Xeon).", "r²SCAN single point (12 atoms, 480 k-points, spin-polarised): 70 s on 16 vCPUs (Intel Xeon).", "Together these used 41 vCPU-minutes."]}}